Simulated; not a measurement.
{"formula": "Ba19In9N9", "space_group": "C2/m", "property": "surface energy and work function", "of": {"face": "(1 0 0)", "termination": "half a plane of Ba, with BaIn3 at 1.32 Å beneath it as cut"}, "method": {"name": "r²SCAN+rVV10 on a slab", "program": "dft", "known_error": "In our r²SCAN tests, work functions were 0.2 eV too low on average and up to 0.7 (37 faces of 16 crystals), and five elements' mean surface energies within 21% of measurement; compounds' are untested."}, "notes": ["The surface stress is rough: in our test on one face of a metal, it went from 0.8 to 1.9 N/m with the mesh and the thickness.", "The cut leaves half of one plane on each side, and a face that ends in a whole plane can have very different values.", "The cut breaks 7.5 Ba–In (3.65 to 3.85 Å), 5.0 In–In (3.02 Å) and 2.5 Ba–N (2.61 Å) bonds per nm², for the two new faces together.", "The slab is bare and stoichiometric. A learned potential (PET-OMat) chose its cut and starting positions, from which r²SCAN+rVV10 relaxed it. A reconstruction may have been missed, and no other thickness was tried."], "caution": "Some of these results are doubtful; see the notes after them.", "values": {"surface_energy_J_per_m2": 0.59, "work_function_eV": 2.41, "tensile_surface_stress_averaged_over_directions_N_per_m": 0.5, "outer_atoms_move_out_from_slab_middle_A": {"Ba": -0.02}}, "structure": {"cell": {"a": 57.218, "b": 7.945, "c": 10.031, "beta": 97.13}, "sites": [["Ba", "4g", 0, 0.2301, 0], ["Ba", "4i", 0.0245, 0, 0.3697], ["Ba", "4i", 0.0595, 0, 0.8624], ["Ba", "4i", 0.1151, 0, 0.3198], ["Ba", "4i", 0.1419, 0, 0.6861], ["Ba", "4i", 0.1724, 0, 0.198], ["Ba", "4i", 0.212, 0, 0.6329], ["Ba", "4i", 0.2484, 0, -0.0002], ["Ba", "4i", 0.2865, 0, 0.3559], ["Ba", "8j", 0.0641, 0.2264, 0.1814], ["Ba", "8j", 0.082, 0.2417, 0.5723], ["Ba", "8j", 0.1184, 0.2251, 0.9542], ["Ba", "8j", 0.1909, 0.2386, 0.938], ["Ba", "8j", 0.232, 0.246, 0.32], ["In", "4i", 0.3332, 0, 0.7881], ["In", "4i", 0.3617, 0, 0.3568], ["In", "4i", 0.3815, 0, 0.6734], ["In", "4i", 0.4448, 0, 0.1418], ["In", "4i", 0.4766, 0, 0.6056], ["In", "8j", 0.0227, 0.3112, 0.66], ["In", "8j", 0.1627, 0.3008, 0.4559], ["N", "4i", 0.0294, 0, 0.104], ["N", "4i", 0.0724, 0, 0.3897], ["N", "4i", 0.0932, 0, 0.0813], ["N", "4i", 0.0983, 0, 0.7339], ["N", "4i", 0.1538, 0, 0.939], ["N", "4i", 0.2104, 0, 0.1083], ["N", "4i", 0.2465, 0, 0.4856], ["N", "8j", 0.2275, 0.245, 0.8045]], "relaxed_in": "r²SCAN+rVV10", "starting_structure": "a measured one from the Crystallography Open Database", "slab": {"atoms": 74, "thickness_A": 28.4, "surface_cell": {"a": 7.94, "b": 10.03, "gamma": 90.0}}}, "ground_state": {"method": "r²SCAN+rVV10", "program": "dft", "energy_above_hull_meV_per_atom": 8, "magnetic_order": "none"}, "notes_on_the_results": {"notes": ["Relaxing moves Ba atoms by up to 1.9 Å, so the values are of a face that has rearranged, and may no longer end as it was cut.", "Another cut of this face gives 0.57 J/m², as the mean of its two sides.", "Another cut of this face gives 0.62 J/m², as the mean of its two sides.", "The remaining notes are on the crystal's structure and ground state.", "Learned potentials relaxed some other structures of this formula and put them higher, and DFT didn't calculate them, so one may still be lower."]}, "run_times": {"this_property": ["The learned potential PET-OMat, first guess at the structure, which DFT may not use (74 atoms): 12 s on 4 vCPUs (AMD EPYC).", "The learned potential PET-OMat, screening and relaxations of candidate slabs, 5 runs: from 10 s (at most 112 atoms) to 13 min (at most 200 atoms, 11 faces) on 16 vCPUs (AMD EPYC), summing to 28 min.", "r²SCAN+rVV10 relaxation in a fixed cell, 5 runs (cell with vacuum): from 5.2 min (148 atoms, 6 k-points, 8 steps) to 24 min (148 atoms, 10 k-points, 9 steps) on 16 vCPUs, summing to 50 min.", "r²SCAN+rVV10 relaxation in a fixed cell (148 atoms, 10 k-points, cell with vacuum, 16 steps): 32 min on 32 vCPUs (Intel Xeon).", "r²SCAN+rVV10 single point, 6 runs: from 2.1 min (74 atoms, 42 k-points, cell with vacuum) to 11 min (148 atoms, 14 k-points, cell with vacuum) on 16 vCPUs, summing to 46 min.", "r²SCAN+rVV10 single point, 2 runs (74 atoms): 11 s (110 k-points) and 11 s (126 k-points) on one H100 GPU.", "r²SCAN+rVV10 single point (148 atoms, 14 k-points, cell with vacuum): 8.6 min on 32 vCPUs (Intel Xeon).", "Together these used 55 vCPU-hours and 22 s of an H100.", "These runs were for 6 cuts of its faces together."]}}